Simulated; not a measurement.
{"formula": "CaV4O8", "space_group": "C2/m", "property": "orbital make-up of the electronic states", "method": {"name": "r²SCAN+U (U = 1 eV on V), with Löwdin's projections of the states", "program": "our DFT code", "known_error": "In our tests on eleven compounds of Cr to Ni, VASP's U, which acts on other orbitals than our DFT code's, gave the d states 1 to 9 points more of the valence edge, in one made the lowest empty state another band's, and moved the d states' centre up by up to 0.4 eV and the anion's p down by up to 0.6 in the five where those were compared, while another choice of orbitals often changes a share by 10 to 60% of itself."}, "notes": ["Our DFT code projects the states on free atoms' orbitals, made orthogonal by Löwdin's method, and our own script averages over energy, so counts and shares are approximate.", "A shell's centre is the mean energy of the middle 80% of its filled states, over all its element's atoms, and its marks are the means around their 10% and 90% points. Its count includes its share of the bonds, so a formally empty shell has one too.", "What a shell has below the lowest energy that is counted, as in the 2s bands of N, O and F, is left out, so its count can be short.", "Energies are from the valence-band top, and states are counted down to −12 eV. A shell may have gaps between its marks, so its centre is a mean and needn't be a level. Weight in a distant band can pull a mark far out, and the centre too.", "The U lowers the filled states of the shell that it acts on and raises the empty ones, so these figures depend on its size.", "The shares of the highest filled and the lowest empty state are means over any states that are degenerate with them. Those within 0.3 eV can differ, since a flatter band nearby can outweigh that state.", "The rest of the states lies in shells that aren't named, such as most elements' outer s, or in no orbital, as between the atoms. Most metals' empty p shells aren't projected on, so their neighbours' counts and shares take in part of that weight.", "The empty d shell of Ca is projected on for the shares, and not for the counts.", "The d shell of Ca is wide enough to take in part of the neighbours' states, so its weight in the filled states can be too high.", "The remaining notes are on the crystal's structure and ground state.", "In our tests on oxides, the gap in r²SCAN with a U missed measured ones by 0.5 eV on average, and was about as often too wide as too narrow.", "r²SCAN+U can choose the wrong magnetic order, or give one to a crystal that really has none."], "caution": "The crystal's structure or ground state is in some doubt; see the notes after the results.", "structure": {"cell": {"a": 10.045, "b": 5.923, "c": 7.488, "beta": 132.26}, "sites": [["Ca", "2a", 0, 0, 0], ["V", "4h", 0, 0.2411, 0.5], ["V", "4i", 0.2814, 0, 0.5439], ["O", "4i", 0.0074, 0, 0.326], ["O", "4i", 0.512, 0, 0.6908], ["O", "8j", 0.2341, 0.2408, 0.313]], "relaxed_in": "r²SCAN+U (U = 1 eV on V)", "starting_structure": "a calculated one from the Alexandria database"}, "values": {"filled_shells": {"V 3d": {"electrons_per_atom": 3.0, "centre_eV": -3.49, "lower_mark_eV": -6.3, "upper_mark_eV": -0.4}, "O 2p": {"electrons_per_atom": 5.0, "centre_eV": -4.52, "lower_mark_eV": -6.2, "upper_mark_eV": -2.8}}, "shares_within_0.3_eV_of_the_valence_band_top_percent": {"V 3d": 69, "O 2p": 29, "the rest": 2}, "shares_within_0.3_eV_of_the_conduction_band_bottom_percent": {"V 3d": 84, "O 2p": 13, "Ca 3d": 1, "the rest": 2}, "shares_of_the_highest_filled_state_percent": {"V 3d": 63, "O 2p": 35, "the rest": 2}, "shares_of_the_lowest_empty_state_percent": {"V 3d": 85, "O 2p": 11, "Ca 3d": 1, "the rest": 3}, "other_spins_edge_below_the_valence_band_top_eV": 2.43, "other_spins_edge_above_the_conduction_band_bottom_eV": 0.73, "top_and_bottom_have_opposite_spins": false}, "ground_state": {"method": "r²SCAN+U", "program": "our DFT code", "energy_above_hull_meV_per_atom": 90, "magnetic_order": "ferromagnetic", "kind_of_order_is_decided_in_this_method": false}, "notes_on_the_results": {"notes": ["The remaining notes are on the crystal's structure and ground state.", "The magnetic order is undecided, since the lowest states are too close to rank with confidence.", "The electrons with a U may settle in several states, and this is the lowest that a search found in this cell."]}, "run_times": {"this_property": ["Our DFT code, r²SCAN+U single point with density of states, 2 runs (13 atoms, 7×7×7 k-mesh, 12×12×12 k-mesh for the density of states, spin-polarised): 87 to 89 s each on 16 vCPUs (AMD EPYC).", "Of these, the runs added for the analysis of the shells (methods run: r²SCAN+U) used 23 vCPU-minutes.", "Of these, the runs added for the analysis of the band edges (methods run: r²SCAN+U) used 24 vCPU-minutes.", "A calculation may also rest on runs that weren't added for it."]}}